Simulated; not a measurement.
{"material": "InBi on AlN(0001)", "family": "contacts to nitride semiconductors", "design": {"semiconductor": "AlN", "face": "(0001)", "contact": "InBi"}, "name": "InBi on AlN(0001)", "semiconductor": "AlN", "semiconductor_face": "(0001)", "contact": "InBi", "contact_structure": "relaxed from COD 9008957", "contact_space_group": "P4/nmm", "spin": "none, so any magnetic order is left out", "terminating_element": null, "segregated_element": null, "method": "Periodic cells of alternating semiconductor and contact, each with two interfaces and its own orientation of the contact, which takes the strain. The learned potential PET-MAD chose each cell's endings and arrangement. Our DFT code then relaxed all but the semiconductor's middle in r²SCAN (PAW, 480 eV). A barrier joins r²SCAN's Fermi level to the bulk's HSE06 band edges through the electrostatic potential in that middle, with spin–orbit coupling in the valence edge. It is the named face's, and the interface energy is the mean of that face's and the opposite one's. The interface energy is against the bulk semiconductor and the strained contact, whose strain energy is the learned potential's, at the chemical potentials given, which are in the middle of any range that is left free, and against the pure element for any added atoms. That with no reservoir has each cell at the potentials that favour it least, of those that the two crystals allow. A relaxation has settled once its forces are under 0.12 eV/Å and the next step promises under 0.03 eV, or once they are under 0.35 eV/Å and two steps have gained under 0.03 eV.", "check_against_measurements": {"summary": "This method failed its comparison with measurements on such contacts. Against published electron barriers of 13 contacts on GaN and AlN, it was 1.16 eV off (root mean square), though studies of n-type and p-type layers differ by more than that among themselves. Within one study, the difference between two contacts was 1.00 eV off, which is worse than the 0.42 eV of predicting none. AlGaN₂, BN, most compounds and interface energies are unchecked. That comparison came before the search was made to favour stoichiometric faces, and a rerun of most of its cases was still worse than predicting none. The calculated gaps of GaN and AlN are 3.15 and 5.61 eV, against a measured 3.43 (Liu et al., MRS Proceedings) and 6.02 (Physical Review B 82, 075208, 2010). So these values are this method's, and aren't known to be a real contact's.", "properties": {}}, "notes": ["with one cell, the barrier is that of the arrangement found, and another search could give a different one", "on this polar face the barrier is rough, as the potential's slope in the semiconductor's middle is followed in a straight line to the face", "every interface is clean and at 0 K; the search lets the outer 3 to 4 Å of each crystal mix, which for a reactive metal can take up most or all of the contact, as that may be only 11 Å thick", "the search is short and can miss the lowest arrangement, and the barriers have no image lowering or band bending", "the k-mesh is shifted to leave out the zone's centre, so states at a band's very edge aren't sampled; a negative barrier means that the Fermi level lies in the band, and its size is rough", "VASP supplied the band edges' small steps from the k-mesh to the true extrema, and the spin–orbit shift", "in choosing the cells, any more or less N than a stoichiometric face has was priced at whichever end of the semiconductor's range of chemical potentials favours it least", "the search could add or remove outer atoms, so the element that meets the contact needn't be the one that usually ends this face"], "electron_barrier_eV": 1.86, "hole_barrier_eV": 3.75, "hse06_band_gap_eV": 5.61, "interface_energy_J_per_m2": 1.96, "interface_energy_with_no_reservoir_J_per_m2": 1.97, "values_are": "means over the cells", "cells_without_a_result": 0, "barrier_standard_error_eV": 0.27, "barrier_standard_error_is": "from the 0.27 eV by which such a contact's cells usually scatter", "chemical_potentials_against_the_elements_eV": {"Al": -1.63, "N": -1.63, "In": -0.03, "Bi": -0.03}, "cells": [{"contact_face": "(100)", "contact_strains_percent": [0.6, -4.2], "area_angstrom2": 50.1, "formula": "Al54Bi16In14N54", "electron_barrier_eV": 1.86, "hole_barrier_eV": 3.75, "interface_energy_J_per_m2": 1.96, "rough_electron_barrier_at_the_opposite_face_eV": 3.18, "k_mesh": [6, 4, 1], "largest_force_eV_per_angstrom": 0.097, "relaxation_settled": true, "thickest_mixed_layer_angstrom": 0.0, "contact_atoms": 30, "contact_atoms_over_3.6_angstrom_from_the_semiconductors": 20, "structure_from_the_learned_potential": {"lattice_angstrom": [[0.0, 5.38, 0.0], [-9.318, 0.0, 0.0], [-0.005, 0.165, 41.177]], "species": ["Bi", "Bi", "In", "In", "Bi", "Bi", "Bi", "In", "In", "In", "N", "N", "N", "N", "N", "N", "Al", "Al", "Al", "Al", "Al", "Al", "N", "N", "N", "N", "N", "N", "Al", "Al", "Al", "Al", "Al", "Al", "N", "N", "N", "N", "N", "N", "Al", "Al", "Al", "Al", "Al", "Al", "N", "N", "N", "N", "N", "N", "Al", "Al", "Al", "Al", "Al", "Al", "N", "N", "N", "N", "N", "N", "Al", "Al", "Al", "Al", "Al", "Al", "N", "N", "N", "N", "N", "N", "Al", "Al", "Al", "Al", "Al", "Al", "N", "N", "N", "N", "N", "N", "Al", "Al", "Al", "Al", "Al", "Al", "N", "N", "N", "N", "N", "N", "Al", "Al", "Al", "Al", "Al", "Al", "N", "N", "N", "N", "N", "N", "Al", "Al", "Al", "Al", "Al", "Al", "In", "Bi", "Bi", "Bi", "Bi", "In", "In", "Bi", "In", "In", "Bi", "Bi", "Bi", "Bi", "In", "In", "In", "In", "Bi", "Bi"], "cartesian_positions_angstrom": [[-4.653, 2.653, -15.877], [0.02, 2.81, -15.734], [-2.424, 4.711, -15.484], [-6.871, 4.72, -15.461], [-9.218, 5.356, -12.572], [-4.732, 2.689, -12.572], [-1.543, 2.666, -12.536], [-3.142, 0.007, -12.551], [-6.174, 0.015, -12.528], [-7.743, 2.672, -12.419], [-3.107, 5.375, -10.287], [-9.313, 0.0, -10.26], [-6.212, -0.0, -10.265], [-4.666, 2.685, -10.238], [-1.558, 2.683, -10.239], [-7.767, 2.688, -10.199], [-1.567, 4.49, -9.676], [-4.66, 4.489, -9.676], [-3.117, 1.774, -9.669], [-7.748, 4.478, -9.655], [-9.31, 1.796, -9.647], [-6.22, 1.781, -9.649], [-1.552, 4.482, -7.784], [-3.107, 1.789, -7.778], [-4.657, 4.484, -7.778], [-0.005, 1.789, -7.764], [-7.765, 4.487, -7.765], [-6.209, 1.789, -7.761], [-3.106, -0.002, -7.172], [-7.764, 2.689, -7.171], [-1.557, 2.689, -7.171], [-4.658, 2.69, -7.172], [-6.209, -0.002, -7.165], [-0.002, 5.377, -7.164], [-6.211, 5.377, -5.274], [-7.766, 2.688, -5.277], [-3.105, 5.379, -5.28], [-4.658, 2.689, -5.278], [-0.002, -0.002, -5.274], [-1.555, 2.69, -5.278], [-7.765, 4.481, -4.678], [-0.001, 1.793, -4.679], [-4.658, 4.482, -4.678], [-6.212, 1.792, -4.679], [-1.554, 4.482, -4.677], [-3.106, 1.792, -4.678], [-7.765, 4.483, -2.781], [0.0, 1.793, -2.781], [-4.659, 4.483, -2.781], [-6.212, 1.793, -2.781], [-1.553, 4.483, -2.781], [-3.106, 1.793, -2.781], [-6.212, 5.38, -2.193], [-7.765, 2.69, -2.193], [-3.106, 5.38, -2.193], [-4.659, 2.69, -2.193], [0.0, 0.0, -2.193], [-1.553, 2.69, -2.193], [-6.212, 5.38, -0.294], [-7.765, 2.69, -0.294], [-3.106, 5.38, -0.294], [-4.659, 2.69, -0.294], [0.0, 0.0, -0.294], [-1.553, 2.69, -0.294], [-7.765, 4.483, 0.294], [0.0, 1.793, 0.294], [-4.659, 4.483, 0.294], [-6.212, 1.793, 0.294], [-1.553, 4.483, 0.294], [-3.106, 1.793, 0.294], [-7.765, 4.483, 2.193], [0.0, 1.793, 2.193], [-4.659, 4.483, 2.193], [-6.212, 1.793, 2.193], [-1.553, 4.483, 2.193], [-3.106, 1.793, 2.193], [-6.212, 5.38, 2.781], [-7.765, 2.69, 2.781], [-3.106, 5.38, 2.781], [-4.659, 2.69, 2.781], [0.0, 0.0, 2.781], [-1.553, 2.69, 2.781], [-6.213, 5.379, 4.699], [-7.767, 2.691, 4.695], [-3.105, 5.378, 4.699], [-4.658, 2.686, 4.692], [0.001, 0.006, 4.695], [-1.551, 2.692, 4.695], [-7.77, 4.484, 5.258], [0.0, 1.797, 5.265], [-4.66, 4.477, 5.252], [-6.215, 1.796, 5.254], [-1.547, 4.485, 5.257], [-3.103, 1.795, 5.253], [-4.658, 4.464, 7.178], [-7.775, 4.489, 7.182], [-6.218, 1.795, 7.179], [-1.54, 4.49, 7.18], [-3.098, 1.794, 7.178], [-9.316, 1.808, 7.197], [-6.213, 5.375, 7.7], [-3.103, 5.374, 7.697], [-4.658, 2.666, 7.727], [-7.761, 2.704, 7.743], [-1.555, 2.704, 7.739], [0.002, 0.018, 7.746], [-6.199, 5.358, 9.614], [-3.118, 5.357, 9.612], [-7.745, 2.728, 9.693], [-4.657, 2.624, 9.684], [0.002, 0.059, 9.694], [-1.571, 2.729, 9.687], [-4.659, 4.437, 10.144], [-3.083, 1.747, 10.223], [-6.233, 1.748, 10.23], [-7.762, 4.535, 10.249], [-1.555, 4.535, 10.241], [-9.319, 1.871, 10.256], [-9.324, 3.532, 12.81], [-7.131, 0.63, 12.856], [-2.158, 0.64, 12.85], [-4.648, 4.206, 12.939], [-9.34, 2.845, 15.689], [-7.024, 4.777, 15.759], [-2.337, 4.769, 15.754], [-4.699, 2.763, 15.828], [-9.321, 4.809, 18.165], [-4.659, 4.667, 18.249], [-2.404, 1.36, 18.16], [-6.905, 1.365, 18.158], [-9.345, 2.876, 20.547], [-4.676, 2.847, 20.708], [-2.347, 4.907, 20.694], [-6.994, 4.888, 20.681], [-9.307, 4.744, 23.032], [-4.647, 4.846, 23.061], [-2.256, 1.422, 23.272], [-7.014, 1.405, 23.236]]}, "structure_relaxed_in_r2scan": {"lattice_angstrom": [[0.0, 5.38, 0.0], [-9.318, 0.0, 0.0], [0.018, 0.138, 41.327]], "species": ["Bi", "Bi", "In", "In", "Bi", "Bi", "Bi", "In", "In", "In", "N", "N", "N", "N", "N", "N", "Al", "Al", "Al", "Al", "Al", "Al", "N", "N", "N", "N", "N", "N", "Al", "Al", "Al", "Al", "Al", "Al", "N", "N", "N", "N", "N", "N", "Al", "Al", "Al", "Al", "Al", "Al", "N", "N", "N", "N", "N", "N", "Al", "Al", "Al", "Al", "Al", "Al", "N", "N", "N", "N", "N", "N", "Al", "Al", "Al", "Al", "Al", "Al", "N", "N", "N", "N", "N", "N", "Al", "Al", "Al", "Al", "Al", "Al", "N", "N", "N", "N", "N", "N", "Al", "Al", "Al", "Al", "Al", "Al", "N", "N", "N", "N", "N", "N", "Al", "Al", "Al", "Al", "Al", "Al", "N", "N", "N", "N", "N", "N", "Al", "Al", "Al", "Al", "Al", "Al", "In", "Bi", "Bi", "Bi", "Bi", "In", "In", "Bi", "In", "In", "Bi", "Bi", "Bi", "Bi", "In", "In", "In", "In", "Bi", "Bi"], "cartesian_positions_angstrom": [[-4.648, 2.693, -15.894], [0.041, 2.876, -15.686], [-2.439, 4.738, -15.515], [-6.852, 4.749, -15.508], [-9.166, 5.366, -12.574], [-4.782, 2.707, -12.676], [-1.539, 2.66, -12.534], [-3.14, 0.009, -12.554], [-6.187, 0.018, -12.502], [-7.743, 2.677, -12.389], [-3.104, 5.375, -10.268], [-9.309, -0.002, -10.227], [-6.21, -0.0, -10.228], [-4.668, 2.685, -10.216], [-1.557, 2.683, -10.21], [-7.767, 2.687, -10.165], [-1.563, 4.49, -9.678], [-4.656, 4.48, -9.682], [-3.124, 1.78, -9.679], [-7.748, 4.481, -9.649], [-9.314, 1.792, -9.645], [-6.209, 1.785, -9.65], [-1.552, 4.482, -7.765], [-3.105, 1.788, -7.763], [-4.656, 4.483, -7.761], [-0.006, 1.787, -7.743], [-7.765, 4.486, -7.741], [-6.211, 1.788, -7.74], [-3.106, -0.002, -7.178], [-7.765, 2.687, -7.176], [-1.558, 2.688, -7.177], [-4.657, 2.689, -7.182], [-6.207, -0.003, -7.17], [-0.002, 5.375, -7.166], [-6.21, 5.377, -5.263], [-7.766, 2.689, -5.266], [-3.105, 5.379, -5.269], [-4.657, 2.689, -5.27], [-0.002, -0.002, -5.262], [-1.555, 2.69, -5.269], [-7.764, 4.481, -4.686], [-0.001, 1.793, -4.687], [-4.658, 4.481, -4.687], [-6.211, 1.793, -4.689], [-1.555, 4.482, -4.685], [-3.107, 1.792, -4.688], [-7.765, 4.483, -2.781], [0.0, 1.793, -2.781], [-4.659, 4.483, -2.781], [-6.212, 1.793, -2.781], [-1.553, 4.483, -2.781], [-3.106, 1.793, -2.781], [-6.212, 5.38, -2.193], [-7.765, 2.69, -2.193], [-3.106, 5.38, -2.193], [-4.659, 2.69, -2.193], [0.0, 0.0, -2.193], [-1.553, 2.69, -2.193], [-6.212, 5.38, -0.294], [-7.765, 2.69, -0.294], [-3.106, 5.38, -0.294], [-4.659, 2.69, -0.294], [0.0, 0.0, -0.294], [-1.553, 2.69, -0.294], [-7.765, 4.483, 0.294], [0.0, 1.793, 0.294], [-4.659, 4.483, 0.294], [-6.212, 1.793, 0.294], [-1.553, 4.483, 0.294], [-3.106, 1.793, 0.294], [-7.765, 4.483, 2.193], [0.0, 1.793, 2.193], [-4.659, 4.483, 2.193], [-6.212, 1.793, 2.193], [-1.553, 4.483, 2.193], [-3.106, 1.793, 2.193], [-6.212, 5.38, 2.781], [-7.765, 2.69, 2.781], [-3.106, 5.38, 2.781], [-4.659, 2.69, 2.781], [0.0, 0.0, 2.781], [-1.553, 2.69, 2.781], [-6.213, 5.376, 4.688], [-7.767, 2.69, 4.685], [-3.105, 5.376, 4.688], [-4.659, 2.683, 4.68], [-0.0, 0.006, 4.684], [-1.551, 2.69, 4.685], [-7.772, 4.483, 5.265], [0.0, 1.796, 5.275], [-4.659, 4.472, 5.258], [-6.215, 1.793, 5.26], [-1.546, 4.483, 5.265], [-3.103, 1.793, 5.26], [-4.659, 4.456, 7.161], [-7.78, 4.487, 7.168], [-6.219, 1.789, 7.164], [-1.538, 4.487, 7.168], [-3.1, 1.79, 7.164], [-9.318, 1.807, 7.188], [-6.215, 5.366, 7.721], [-3.103, 5.367, 7.72], [-4.659, 2.658, 7.753], [-7.76, 2.702, 7.766], [-1.557, 2.702, 7.766], [-0.0, 0.019, 7.778], [-6.206, 5.343, 9.604], [-3.112, 5.344, 9.603], [-7.74, 2.731, 9.686], [-4.659, 2.61, 9.684], [0.0, 0.076, 9.701], [-1.578, 2.732, 9.686], [-4.659, 4.432, 10.18], [-3.079, 1.73, 10.244], [-6.238, 1.73, 10.244], [-7.768, 4.54, 10.3], [-1.55, 4.541, 10.3], [-9.318, 1.893, 10.314], [-9.318, 3.616, 12.814], [-7.134, 0.779, 12.88], [-2.177, 0.78, 12.878], [-4.658, 4.342, 12.932], [-9.327, 2.855, 15.674], [-7.009, 4.758, 15.845], [-2.332, 4.753, 15.837], [-4.674, 2.808, 15.918], [-9.326, 4.795, 18.248], [-4.662, 4.679, 18.368], [-2.396, 1.341, 18.177], [-6.935, 1.336, 18.198], [-9.342, 2.87, 20.65], [-4.662, 2.877, 20.818], [-2.334, 4.906, 20.772], [-6.999, 4.878, 20.771], [-9.315, 4.705, 23.164], [-4.646, 4.849, 23.155], [-2.248, 1.387, 23.332], [-7.044, 1.363, 23.312]]}}], "run_times": ["structure search with the learned potential PET-MAD (138 atoms): 620 s on 16 vCPUs (AMD EPYC).", "r²SCAN relaxation in our DFT code (138 atoms): 307 s on 16 vCPUs (Intel Xeon).", "r²SCAN single point in our DFT code (138 atoms): 491 s on 16 vCPUs (Intel Xeon)."]}